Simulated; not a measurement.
{"formula": "Hf2(PO4)2(SO4)", "space_group": "Cc", "property": "second-order optical susceptibility", "method": {"name": "r²SCAN perturbation theory to third order, for the electrons at low frequency with the ions held", "program": "The DFT code, with our own scripts for the figures over directions", "known_error": "In our tests on 17 crystals with gaps over 1.5 eV in r²SCAN, a main entry was typically 15% from the one measured with infrared light and at worst 3 times it, in NaNO₂, and small entries were far rougher."}, "notes": ["The response has local fields but no excitons, and keeps r²SCAN's own gap, which is about 5.7 eV on its k-mesh, though a mesh can miss the band edges.", "d is half of χ⁽²⁾, in Voigt's notation with x along a, y along b and z normal to both. Symmetry, and Kleinman's at low frequency, gives the entries that aren't listed, and all change sign in the inverted crystal.", "A powder's d is Kurtz and Perry's root mean square over orientations, which ignores phase matching. The largest d is a size, without its sign.", "Miller's ratio is the powder's d over the cube of the mean linear susceptibility.", "The values leave out spin–orbit coupling.", "The remaining notes are on the crystal's structure and ground state.", "The gap in r²SCAN is typically 20 to 30% too narrow, by our tests."], "structure": {"cell": {"a": 15.363, "b": 8.843, "c": 9.178, "beta": 124.27}, "sites": [["Hf", "4a", 0, 0.2397, 0], ["Hf", "4a", 0.2163, 0.2516, 0.6455], ["P", "4a", 0.1081, 0.0335, 0.8229], ["P", "4a", 0.2479, 0.3921, 0.3245], ["S", "4a", 0.4642, 0.1054, 0.8215], ["O", "4a", 0.0383, 0.1346, 0.8528], ["O", "4a", 0.0341, 0.0641, 0.1603], ["O", "4a", 0.0578, 0.3263, 0.4772], ["O", "4a", 0.1481, 0.3238, 0.1642], ["O", "4a", 0.1771, 0.0674, 0.483], ["O", "4a", 0.1761, 0.1324, 0.7888], ["O", "4a", 0.2485, 0.3671, 0.49], ["O", "4a", 0.2497, 0.4378, 0.7953], ["O", "4a", 0.3451, 0.3168, 0.3492], ["O", "4a", 0.3718, 0.1765, 0.804], ["O", "4a", 0.4614, 0.0576, 0.3474], ["O", "4a", 0.4623, 0.1299, 0.6622]], "relaxed_in": "r²SCAN", "starting_structure": "a calculated one from the Materials Project"}, "values": {"powder_d_pm_per_V": 0.38, "largest_d_with_pump_and_harmonic_polarised_alike_pm_per_V": 0.52, "light_polarised_for_that_d": "at θ = 45° from z and φ = 180° from x", "d_pm_per_V": {"d32": 0.43, "d31": -0.4, "d11": -0.24, "d13": 0.18, "d12": -0.09, "d33": 0.0}, "refractive_indices_for_light_polarised": {"at θ = 10° from z and φ = 0° from x": 1.625, "along b": 1.648, "at θ = 80° from z and φ = 180° from x": 1.649}, "miller_ratio_pm_per_V": 0.078}, "ground_state": {"method": "r²SCAN", "program": "dft", "energy_above_hull_meV_per_atom": 0, "magnetic_order": "none"}, "run_times": {"this_property": ["r²SCAN DFPT Raman tensors and χ⁽²⁾ with their ground state (34 atoms, 2×2×2 k-mesh, further k-points of its own for the field's response): 2.4 min on 16 vCPUs (Intel Xeon)."]}}